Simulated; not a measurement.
{"material": "amorphous SiO₂/largely crystalline HfO₂ with an oxide layer of 75% Zr and 25% Mg", "family": "dipole layers between amorphous silica and largely crystalline hafnia", "design": {"dopant": "Mg", "codopant": "Zr", "share": 75}, "added_cations_1e14_per_cm2": {"Mg": 1.81, "Zr": 5.44}, "method": "Learned potentials made this structure. NEP89 quenched the two films, and PET-MAD relaxed them, and then, with every mass set to 25 u, melted the middle of the stack at 5000 K, held it at 3200 K for 4.5 ps, cooled it to 1400 K in 9 ps and then to 100 K, and relaxed it. r²SCAN at 500 eV (PAW, Γ point, dipole correction) then relaxed it for up to 12 steps, towards 0.12 eV/Å. Atoms tagged 0 stayed where the potentials put them, and those tagged 2 moved as one body. The undoped stacks' and crystalline oxides' values were calculated beforehand in the DFT code, with the same PAW files. A threshold shift is the vacuum step of a blank, which is the same stack with a layer of HfO₂, less this stack's.", "check_against_measurements": "This method missed its check: for six elements, differences between mean shifts were 0.32 V off, where 0.25 was allowed and predicting no change gives 0.44. That supports a large change's direction, and not its size. The other quantities are unchecked. No measured shift was compared for Zr.", "limits": "There is no silicon channel, gate metal or fixed charge, and the layer was put at the interface by hand. The potentials have no explicit long-range electrostatics. PET-MAD's energies favour large dipoles more than r²SCAN's do, so it probably exaggerates differences between layers. The slab's free faces can set its gap. The melt's height is fixed by an assumed volume for each oxide, which the added thickness mostly repeats.", "note": "This is one small glass. Its step scatters from glass to glass by 0.6 to 1.2 V, depending on the layer, so only the mean of many is a prediction. A state's shares are as the DFT code divides it among the atoms, and another division would give other shares.", "zero_of_the_shifts": "The blank only adds HfO₂ to HfO₂, which should shift nothing, yet its vacuum step lies 0.26 ± 0.05 V from that of the stack with no layer, for an unknown cause. So the zero of these shifts is unsure by about that much, and those from the blank were mostly more negative than the measured ones. This layer's mean shift is negative from the blank and positive from the stack with no layer, so the calculation doesn't show which way it moves a threshold.", "threshold_shift_of_all_cells_V": {"mean": -0.092, "standard_error": 0.061, "cells": 128, "mean_from_the_stack_with_no_layer": 0.173}, "r2SCAN": {"vacuum_step_hafnia_less_silica_eV": -0.625, "slab_gap_eV": 3.962, "highest_filled_state_shares": {"O": 0.95, "Si": 0.0, "Hf": 0.05, "Zr": 0.0, "Mg": 0.0}, "lowest_empty_state_shares": {"O": 0.39, "Si": 0.01, "Hf": 0.11, "Zr": 0.47, "Mg": 0.01}, "threshold_shift_V": -0.351, "largest_force_left_eV_per_angstrom": 0.116, "dopants": {"Mg": {"effective_coordination_number": 3.86, "oxygen_bond_angstrom": 1.966, "share_of_its_oxygens_on_Si": 0.38, "share_of_its_oxygens_on_Hf": 0.38}, "Zr": {"effective_coordination_number": 4.86, "oxygen_bond_angstrom": 2.049, "share_of_its_oxygens_on_Si": 0.15, "share_of_its_oxygens_on_Hf": 0.6}}, "Si_O_Si_bridges": 46, "oxygens_on_one_Si": 5, "O_O_bonds": 0}, "structure_from_the_learned_potentials": {"cell_angstrom": [10.5, 10.5, 29.0], "elements": "O O O O O O Si O Si Si Si O O O O O Si Si Si O O O O O O Si Si Si O O O Si O O O O Si O O O O Si O O O O Si Si O O Si Si O O Si O O O O O Si Si Si Si O O O Si O O O Si O O Hf O O Hf O Hf O O O Hf O Hf O O O O Hf O Hf Hf Hf Hf O O O O O O Hf O O O Hf O Hf O O O O Hf O O Hf Hf O O O Hf O O Hf O Hf O O O Hf Hf O O O Hf Hf O O O O Hf O O O Zr O O O O Mg O O O O Zr O Mg Zr Zr O Zr O O Zr O", "tags": "1011100110110100010100100110001000010111100100001000111100111110010101012111221222212211122121112112112221111211222212122112211221112212211122211111111111111111111111", "positions_angstrom": [[7.857, 2.458, 9.991], [5.072, 6.774, 6.472], [5.602, 2.814, 11.546], [7.679, 4.348, 11.576], [6.528, 8.641, 10.972], [7.881, 7.636, 6.134], [1.552, 8.604, 6.477], [5.17, 6.628, 10.087], [4.656, 5.204, 9.522], [4.148, 9.952, 6.309], [7.172, 10.122, 11.011], [6.014, 4.286, 9.404], [2.979, 3.093, 6.379], [5.755, 9.591, 14.06], [3.766, 5.393, 8.201], [9.77, 1.144, 8.566], [4.413, 2.364, 6.61], [4.179, 9.528, 13.733], [8.202, 1.289, 8.97], [3.655, 4.474, 10.517], [1.189, 4.68, 7.961], [5.832, 3.13, 6.302], [0.251, 9.37, 12.703], [2.469, 7.542, 7.341], [9.342, 5.638, 5.413], [0.876, 5.926, 11.671], [4.635, 1.392, 11.702], [9.357, 4.074, 5.86], [6.7, 7.83, 8.326], [0.802, 9.751, 7.34], [1.06, 6.385, 10.093], [0.252, 5.694, 8.822], [4.373, 0.968, 5.762], [9.897, 6.681, 7.821], [2.63, 5.498, 5.878], [7.867, 6.609, 10.282], [3.447, 0.871, 8.763], [8.672, 10.286, 11.592], [0.42, 9.88, 9.972], [1.651, 6.866, 12.746], [9.786, 5.908, 12.033], [7.42, 2.819, 6.582], [1.883, 1.278, 8.58], [3.757, 5.322, 12.982], [0.444, 3.66, 5.772], [4.423, 2.023, 8.199], [1.805, 4.212, 6.504], [0.62, 0.262, 8.58], [6.101, 0.52, 11.826], [3.784, 10.035, 7.902], [9.432, 7.019, 6.281], [6.34, 7.835, 6.748], [3.781, 0.323, 12.823], [9.632, 4.823, 9.677], [6.555, 7.444, 9.889], [1.51, 4.439, 11.94], [8.34, 2.939, 5.174], [7.462, 1.465, 7.515], [3.953, 8.032, 13.114], [3.89, 0.854, 10.336], [3.115, 4.174, 11.987], [8.74, 5.426, 10.887], [3.079, 6.718, 13.507], [3.541, 6.37, 6.927], [8.438, 3.956, 7.258], [7.397, 10.482, 9.455], [2.795, 9.296, 5.604], [6.727, 3.421, 10.576], [5.598, 9.187, 6.184], [0.39, 1.302, 11.774], [0.24, 7.899, 5.738], [10.332, 10.356, 11.449], [7.813, 3.054, 21.808], [1.286, 0.167, 18.459], [9.08, 5.607, 16.522], [8.843, 2.827, 17.766], [7.812, 10.055, 21.808], [3.974, 1.3, 22.305], [0.462, 4.93, 16.468], [1.309, 6.549, 23.4], [7.856, 1.302, 23.765], [10.341, 6.551, 22.006], [10.34, 3.051, 22.008], [7.528, 3.628, 19.196], [2.604, 4.8, 23.776], [1.309, 3.049, 23.401], [8.621, 4.18, 15.02], [5.884, 4.857, 15.548], [8.945, 1.303, 20.157], [7.856, 4.802, 23.763], [6.563, 3.049, 23.395], [9.034, 8.356, 20.124], [9.226, 4.8, 22.292], [10.29, 1.685, 18.581], [2.394, 5.149, 16.566], [7.94, 10.069, 19.746], [0.163, 1.3, 23.821], [3.75, 4.861, 20.226], [3.995, 8.269, 20.22], [5.417, 1.299, 23.826], [8.643, 7.05, 15.337], [6.46, 7.683, 19.182], [1.309, 10.049, 23.401], [0.162, 4.801, 23.822], [2.563, 6.553, 21.819], [0.692, 1.94, 16.75], [5.154, 0.811, 18.051], [6.17, 0.253, 19.581], [2.874, 3.156, 19.647], [10.339, 10.049, 22.009], [8.985, 1.17, 14.895], [3.817, 1.473, 16.536], [5.087, 10.05, 22.013], [6.563, 6.548, 23.394], [2.604, 1.303, 23.777], [5.416, 8.298, 23.826], [4.005, 8.082, 16.515], [9.226, 1.3, 22.293], [9.152, 10.258, 18.129], [2.561, 3.054, 21.818], [7.814, 6.554, 21.808], [4.83, 6.513, 19.563], [1.395, 8.273, 19.336], [2.604, 8.302, 23.775], [3.976, 8.299, 22.303], [3.646, 6.553, 17.786], [8.055, 6.539, 19.57], [5.416, 4.799, 23.826], [7.855, 8.301, 23.762], [0.985, 2.976, 19.43], [2.675, 9.697, 19.698], [10.449, 8.73, 18.129], [0.162, 8.298, 23.823], [5.087, 3.05, 22.013], [6.335, 5.158, 19.891], [6.563, 10.048, 23.395], [9.227, 8.3, 22.292], [3.165, 3.973, 15.26], [3.622, 1.251, 19.824], [2.94, 6.744, 15.17], [5.088, 6.549, 22.011], [3.974, 4.799, 22.304], [2.561, 10.056, 21.818], [0.599, 9.226, 16.228], [3.364, 2.596, 12.328], [4.809, 3.288, 16.172], [3.354, 9.53, 15.145], [8.197, 9.399, 14.304], [6.764, 6.221, 13.306], [6.451, 0.267, 16.65], [9.663, 2.723, 15.852], [3.721, 9.649, 17.838], [5.796, 7.751, 16.081], [1.295, 0.734, 14.555], [5.823, 2.742, 18.045], [7.006, 7.749, 14.495], [6.073, 2.426, 14.579], [1.938, 1.339, 12.844], [10.156, 9.962, 14.498], [2.045, 0.496, 16.399], [8.952, 4.749, 20.145], [6.939, 4.368, 14.008], [7.697, 5.184, 17.884], [3.293, 3.857, 17.791], [7.033, 0.598, 14.848], [9.499, 6.991, 18.005]]}, "structure_after_r2SCAN": {"cell_angstrom": [10.5, 10.5, 29.0], "elements": "O O O O O O Si O Si Si Si O O O O O Si Si Si O O O O O O Si Si Si O O O Si O O O O Si O O O O Si O O O O Si Si O O Si Si O O Si O O O O O Si Si Si Si O O O Si O O O Si O O Hf O O Hf O Hf O O O Hf O Hf O O O O Hf O Hf Hf Hf Hf O O O O O O Hf O O O Hf O Hf O O O O Hf O O Hf Hf O O O Hf O O Hf O Hf O O O Hf Hf O O O Hf Hf O O O O Hf O O O Zr O O O O Mg O O O O Zr O Mg Zr Zr O Zr O O Zr O", "tags": "1011100110110100010100100110001000010111100100001000111100111110010101012111221222212211122121112112112221111211222212122112211221112212211122211111111111111111111111", "positions_angstrom": [[7.869, 2.458, 9.979], [5.072, 6.774, 6.472], [5.612, 2.779, 11.5], [7.696, 4.318, 11.553], [6.547, 8.622, 10.956], [7.881, 7.636, 6.134], [1.552, 8.604, 6.477], [5.176, 6.597, 10.09], [4.66, 5.176, 9.515], [4.148, 9.952, 6.309], [7.212, 10.092, 10.99], [6.03, 4.277, 9.375], [2.979, 3.093, 6.379], [5.879, 9.465, 13.957], [3.766, 5.393, 8.201], [9.77, 1.144, 8.566], [4.413, 2.364, 6.61], [4.297, 9.422, 13.664], [8.202, 1.289, 8.97], [3.66, 4.392, 10.468], [1.189, 4.68, 7.961], [5.832, 3.13, 6.302], [0.301, 9.275, 12.632], [2.469, 7.542, 7.341], [9.342, 5.638, 5.413], [0.899, 5.88, 11.661], [4.674, 1.35, 11.686], [9.357, 4.074, 5.86], [6.7, 7.83, 8.326], [0.802, 9.751, 7.34], [1.071, 6.365, 10.088], [0.252, 5.694, 8.822], [4.373, 0.968, 5.762], [9.897, 6.681, 7.821], [2.63, 5.498, 5.878], [7.877, 6.589, 10.276], [3.447, 0.871, 8.763], [8.712, 10.264, 11.555], [0.433, 9.85, 9.94], [1.684, 6.799, 12.739], [9.809, 5.869, 12.019], [7.42, 2.819, 6.582], [1.883, 1.278, 8.58], [3.797, 5.255, 12.902], [0.444, 3.66, 5.772], [4.423, 2.023, 8.199], [1.805, 4.212, 6.504], [0.62, 0.262, 8.58], [6.161, 0.514, 11.797], [3.784, 10.035, 7.902], [9.432, 7.019, 6.281], [6.34, 7.835, 6.748], [3.876, 0.252, 12.805], [9.634, 4.812, 9.659], [6.56, 7.418, 9.886], [1.522, 4.382, 11.904], [8.34, 2.939, 5.174], [7.462, 1.465, 7.515], [4.003, 7.955, 13.008], [3.914, 0.809, 10.323], [3.127, 4.101, 11.946], [8.75, 5.405, 10.88], [3.14, 6.65, 13.444], [3.541, 6.37, 6.927], [8.438, 3.956, 7.258], [7.41, 10.47, 9.436], [2.795, 9.296, 5.604], [6.733, 3.414, 10.554], [5.598, 9.187, 6.184], [0.452, 1.24, 11.757], [0.24, 7.899, 5.738], [10.37, 10.303, 11.432], [8.005, 2.873, 21.715], [1.448, -0.016, 18.404], [9.274, 5.473, 16.434], [9.022, 2.661, 17.686], [8.004, 9.874, 21.716], [4.166, 1.119, 22.212], [0.637, 4.742, 16.346], [1.5, 6.368, 23.307], [8.048, 1.121, 23.672], [10.532, 6.37, 21.913], [10.532, 2.87, 21.915], [7.717, 3.447, 19.116], [2.795, 4.619, 23.683], [1.501, 2.868, 23.308], [8.775, 4.049, 14.94], [6.041, 4.701, 15.559], [9.11, 1.125, 20.066], [8.048, 4.62, 23.67], [6.755, 2.868, 23.302], [9.249, 8.187, 20.018], [9.418, 4.619, 22.2], [10.459, 1.508, 18.498], [2.559, 4.999, 16.483], [8.114, 9.878, 19.656], [0.354, 1.118, 23.728], [3.948, 4.683, 20.13], [4.197, 8.097, 20.123], [5.608, 1.118, 23.733], [8.792, 6.967, 15.311], [6.665, 7.498, 19.105], [1.501, 9.868, 23.308], [0.354, 4.62, 23.729], [2.754, 6.372, 21.726], [0.856, 1.758, 16.671], [5.33, 0.632, 17.954], [6.335, 0.012, 19.457], [3.053, 2.979, 19.573], [10.531, 9.868, 21.917], [9.143, 0.999, 14.871], [3.968, 1.306, 16.452], [5.279, 9.868, 21.92], [6.755, 6.367, 23.301], [2.795, 1.122, 23.684], [5.608, 8.117, 23.733], [4.137, 7.922, 16.447], [9.418, 1.119, 22.2], [9.314, 10.082, 18.036], [2.753, 2.873, 21.725], [8.006, 6.372, 21.715], [5.018, 6.332, 19.479], [1.592, 8.095, 19.293], [2.796, 8.121, 23.682], [4.167, 8.118, 22.21], [3.814, 6.387, 17.703], [8.26, 6.35, 19.472], [5.608, 4.618, 23.733], [8.047, 8.12, 23.67], [1.172, 2.777, 19.348], [2.87, 9.518, 19.623], [10.628, 8.559, 18.11], [0.354, 8.117, 23.73], [5.279, 2.868, 21.92], [6.53, 4.969, 19.78], [6.755, 9.867, 23.302], [9.419, 8.118, 22.2], [3.342, 3.849, 15.171], [3.814, 1.084, 19.721], [3.046, 6.634, 15.1], [5.279, 6.368, 21.918], [4.166, 4.618, 22.212], [2.753, 9.874, 21.726], [0.784, 9.02, 16.194], [3.388, 2.528, 12.3], [4.945, 3.13, 16.13], [3.504, 9.391, 15.087], [8.324, 9.286, 14.164], [6.866, 6.11, 13.304], [6.6, 0.105, 16.516], [9.837, 2.583, 15.776], [3.874, 9.492, 17.749], [5.926, 7.629, 16.022], [1.42, 0.525, 14.504], [5.991, 2.56, 17.974], [7.153, 7.648, 14.456], [6.215, 2.308, 14.485], [2.002, 1.219, 12.822], [10.286, 9.77, 14.494], [2.203, 0.309, 16.348], [9.143, 4.565, 20.056], [7.064, 4.244, 13.992], [7.912, 5.019, 17.79], [3.453, 3.696, 17.703], [7.185, 0.484, 14.728], [9.738, 6.798, 17.934]]}, "run_times": ["melt and quench of 2 cells with the learned potential PET-MAD, 64 runs (166 atoms): 2,265 to 5,915 s each on 4 vCPUs (AMD EPYC, Intel Xeon).", "r²SCAN relaxation, 128 runs (166 atoms): 116 to 1,186 s each on 16 vCPUs (AMD EPYC, Intel Xeon).", "HSE06 single point, 4 runs (166 atoms): 663 to 795 s each on 16 vCPUs (AMD EPYC, Intel Xeon)."]}